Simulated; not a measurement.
{"formula": "La2Y2In3", "space_group": "Cmmm", "property": "electric field gradients and quadrupole couplings", "method": {"name": "r²SCAN", "program": "dft", "known_error": "In our tests on 74 crystals, none a known magnet or with a U, 83 quadrupole couplings lay typically 10% from the measured ones, but small ones can be far off, and in four salts with nearly degenerate d orbitals Fe's Mössbauer splittings were mostly 1.6 to 3 times too large."}, "notes": ["The gradients are for atoms at rest. Vzz is the tensor's principal value of largest size. A coupling is the size of eQVzz/h, for the isotope's tabulated quadrupole moment Q (Stone, IAEA, INDC(NDS)-0833, 2021). A site's number counts its element's sites in the structure's order.", "Spin–orbit coupling is left out, which can move the gradients at and beside In. In our tests it moved some heavy elements' by next to nothing, and Bi's in Bi₂Se₃ by over half.", "The gradients are those of the magnetic state, whose order, uneven filling of the orbitals or slight distortion can give a site a gradient or an asymmetry that the structure's symmetry forbids. Where it makes a site's atoms differ, the largest is given. An NQR line leaves out the hyperfine field of that order, which would split it."], "caution": "Some of these results are doubtful; see the notes after them.", "structure": {"cell": {"a": 3.55, "b": 33.27, "c": 3.537}, "sites": [["La", "4i", 0, 0.1958, 0], ["Y", "4i", 0, 0.0641, 0], ["In", "2c", 0.5, 0, 0.5], ["In", "4j", 0, 0.3718, 0.5]], "relaxed_in": "r²SCAN", "starting_structure": "a calculated one from the Alexandria database"}, "values": {"sites": {"La": {"Vzz_1e21_V_per_m2": -9.02, "asymmetry": 0.35, "isotope": "139La", "quadrupole_coupling_size_MHz": 44.9, "highest_NQR_line_MHz": 9.51}, "Y": {"Vzz_1e21_V_per_m2": 0.1, "asymmetry": 0.25}, "In1": {"Vzz_1e21_V_per_m2": -11.0, "asymmetry": 0.01, "Vzz_axis": "along b", "isotope": "115In", "quadrupole_coupling_size_MHz": 204, "highest_NQR_line_MHz": 34.1}, "In2": {"Vzz_1e21_V_per_m2": -12.5, "asymmetry": 0.0, "Vzz_axis": "along b", "isotope": "115In", "quadrupole_coupling_size_MHz": 233, "highest_NQR_line_MHz": 38.8}}}, "ground_state": {"method": "r²SCAN", "program": "dft", "energy_above_hull_meV_per_atom": 126, "magnetic_order": "antiferromagnetic", "kind_of_order_is_decided_in_this_method": false}, "notes_on_the_results": {"notes": ["By Löwdin's projections, In1's p orbital along the axis of Vzz holds 0.91 electrons, and the two across it 0.73 each on average; In2's p orbital along the axis of Vzz holds 0.87 electrons, and the two across it 0.69 each on average. These counts move charge from anions to cations, so they compare only between sites with like neighbours, and to about 0.03 electron. In our tests an imbalance of under 0.2 electron followed the gradient poorly.", "At La and Y, a coarser mesh of k-points may change the gradient by up to a quarter, or by 0.04 × 10²¹ V/m² where it is small.", "The remaining notes are on the crystal's structure and ground state.", "The magnetic order is undecided, since the lowest states are too close to rank with confidence. DFT often gives a metal weak moments that the real one lacks, so this one's may not be real."]}, "run_times": {"this_property": ["r²SCAN single point with electric field gradients, 2 runs (14 atoms, spin-polarised): 2.1 min (200 k-points) and 5.3 min (540 k-points) on 16 vCPUs (Intel Xeon).", "r²SCAN single point (14 atoms, 200 k-points, spin-polarised): 2.3 min on 16 vCPUs (Intel Xeon).", "Together these used 2.6 vCPU-hours."]}}